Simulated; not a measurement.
{"formula": "Ba4Ag6F19", "space_group": "I23", "property": "plasma frequency and Fermi velocity", "method": {"name": "r²SCAN", "program": "The DFT code and BoltzTraP2 26.3.1", "known_error": "In our tests on 28 metals, its plasma frequencies missed the measured ones by 13% in the median and were mostly too high, most of all in the magnets Fe and FeSn, at 1.7 and 2.6 times the measured."}, "notes": ["BoltzTraP2 interpolated the bands from 76 irreducible k-points. The sums over the Fermi surface are at 300 K, without spin–orbit coupling. The plasma frequency is Drude's, unscreened. All electrons are taken to have one mean free path λ, which isn't calculated. Correlations that make electrons heavier are left out.", "These are the figures of the magnetic order that is given, and can change much with that order.", "The remaining notes are on the crystal's structure and ground state.", "Without a U, r²SCAN can turn an insulating oxide or halide with moments into a metal.", "r²SCAN can give a metal moments that are too large, or that the real one lacks, and can choose the wrong order."], "values": {"plasma_frequency_eV": 0.43, "rms_fermi_velocity_1e5_m_per_s": 0.72, "resistivity_times_mean_free_path_1e-16_ohm_m2": 206, "spin_polarisation_of_current_percent": -100}, "structure": {"cell": {"a": 9.724}, "sites": [["Ag", "12e", 0.1732, 0.5, 0], ["Ba", "8c", 0.1588, 0.1588, 0.1588], ["F", "2a", 0, 0, 0], ["F", "12d", 0.3259, 0, 0], ["F", "24f", 0.0591, 0.2937, 0.6931]], "relaxed_in": "r²SCAN", "starting_structure": "a calculated one from the Alexandria database"}, "ground_state": {"method": "r²SCAN", "program": "dft", "energy_above_hull_meV_per_atom": 31, "magnetic_order": "ferromagnetic"}, "notes_on_the_results": {"notes": ["The mean plasma frequency is 0.00 eV for the majority spin and 0.43 eV for the minority spin, which add in squares. In these sums the two spins have 0.00 and 0.22 states per eV and atom. With one relaxation time, the current's spin polarisation is 100%, in favour of the minority spin.", "The remaining notes are on the crystal's structure and ground state.", "The ground state's Fermi level lies about 0.3 eV above a gap of about 0.4 eV, with 1 electron between them for every 29 atoms."]}, "run_times": {"this_property": ["r²SCAN single point with band energies, 7 runs (29 atoms, 6×6×6 k-mesh, spin-polarised): from 2.0 min to 6.6 min (both of those: bands at 160 k-points) on 16 vCPUs (Intel Xeon), summing to 22 min.", "BoltzTraP2, band interpolation and Boltzmann transport, 3 runs (29 atoms, 6 bands): from 2 s (18 irreducible k-points) to 3 s (76 irreducible k-points) on 4 vCPUs (AMD EPYC), summing to 7 s.", "Together these used 5.8 vCPU-hours."]}}